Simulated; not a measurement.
{"formula": "ZnF2", "space_group": "Pa-3", "property": "orbital make-up of the electronic states", "method": {"name": "r²SCAN, with Löwdin's projections of the states", "program": "our DFT code", "known_error": "In our tests on 61 crystals, our DFT code and VASP agreed within 0.05 eV on a centre and 1 point on a share nine times in ten, but another choice of orbitals often changes a share by 10 to 60% of itself, and typically moves a centre by 0.1 eV, or by 0.3 for an early metal's d and 0.7 for a metal's p."}, "notes": ["Our DFT code projects the states on free atoms' orbitals, made orthogonal by Löwdin's method, and our own script averages over energy, so counts and shares are approximate.", "A shell's centre is the mean energy of the middle 80% of its filled states, over all its element's atoms, and its marks are the means around their 10% and 90% points. Its count includes its share of the bonds, so a formally empty shell has one too.", "What a shell has below the lowest energy that is counted, as in the 2s bands of N, O and F, is left out, so its count can be short.", "In our tests against measurement (in arXiv:1505.05245 and arXiv:2007.11150), r²SCAN put the d states of Zn and Cd 1.6 to 3.2 eV too high.", "Energies are from the valence-band top, and states are counted down to −12 eV, or −17 for Zn 3d. A shell may have gaps between its marks, so its centre is a mean and needn't be a level. Weight in a distant band can pull a mark far out, and the centre too.", "The shares of the highest filled and the lowest empty state are means over any states that are degenerate with them. Those within 0.3 eV can differ, since a flatter band nearby can outweigh that state.", "The remaining notes are on the crystal's structure and ground state.", "The gap of a halide in r²SCAN is typically 25 to 35% too narrow, by our tests."], "caution": "Some of these results are doubtful; see the notes after them.", "values": {"filled_shells": {"Zn 3d": {"electrons_per_atom": 10.0, "centre_eV": -2.9, "lower_mark_eV": -4.6, "upper_mark_eV": -0.9}, "F 2p": {"electrons_per_atom": 5.8, "centre_eV": -2.68, "lower_mark_eV": -4.9, "upper_mark_eV": -0.6}}, "shares_within_0.3_eV_of_the_valence_band_top_percent": {"F 2p": 60, "Zn 3d": 39, "the rest": 1}, "shares_within_0.3_eV_of_the_conduction_band_bottom_percent": {"F 2p": 3, "the rest": 97}, "shares_of_the_highest_filled_state_percent": {"F 2p": 62, "Zn 3d": 37}, "shares_of_the_lowest_empty_state_percent": {"the rest": 100}}, "structure": {"cell": {"a": 5.016}, "sites": [["Zn", "4a", 0, 0, 0], ["F", "8c", 0.3419, 0.3419, 0.3419]], "relaxed_in": "r²SCAN", "starting_structure": "a calculated one from the Alexandria database"}, "ground_state": {"method": "r²SCAN", "program": "our DFT code", "energy_above_hull_meV_per_atom": 33, "magnetic_order": "none"}, "notes_on_the_results": {"notes": ["The rest of the states lies in shells that aren't named, such as most elements' outer s, or in no orbital, as between the atoms. At the conduction-band bottom it is so large that the named shells are a poor description. Most metals' empty p shells aren't projected on, so their neighbours' counts and shares take in part of that weight.", "The remaining notes are on the crystal's structure and ground state.", "The crystal lies 33 meV per atom above another structure of this formula, a measured one (COD 2103615) in space group P4_2/mnm."]}, "run_times": {"this_property": ["Our DFT code, r²SCAN single point with density of states (12 atoms, 5×5×5 k-mesh, 11×11×11 k-mesh for the density of states): 9 s on 16 vCPUs (Intel Xeon)."]}}